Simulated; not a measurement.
{"subject": "Diffusion of one Au adatom at a close-packed step of fcc Co(100)", "series": ["Adatoms at a close-packed step of fcc Co(100), in which the adatom changes", "Au adatoms at a close-packed step of metals' fcc (100) faces, in which the substrate's metal changes"], "substrate": "The cell has Co₈₀ and one adatom, in 10.06 × 11.52 Å at 84°, and is 23.1 Å high. It was cut from the fcc crystal (a = 3.557 Å in RPBE), with close-packed rows along x, and its lowest 40 atoms are held. The slab is the vicinal (9 1 1) face, whose straight steps have no kinks and lie only four or five rows apart. In RPBE the slab's moments of over 0.3 μB are all parallel. The clean slab was relaxed in each semilocal method, also from one random shake, which found nothing lower by over 0.02 eV. No other reconstruction was tried, whatever the real face does.", "method": {"RPBE": "Plane-wave PAW in the DFT code, with a cutoff of 420 eV (the middle of a smooth one), 3 × 3 k-points centred on Γ, Gaussian smearing of 0.15 eV extrapolated to zero, and a dipole correction. Spin is collinear, with a free moment. Each site and saddle is converged to 0.03 eV/Å on DFT's own forces, and each saddle's DFT curvature along its path is negative or nearly zero, unless a doubt says otherwise. Forces had an SCF tolerance of 1e-6 eV an atom, which is looser than the default. Each energy had the default, and the program's search for lower electronic states. In a magnetic slab that search keeps the order of the slab's moments.", "r²SCAN+rVV10": "Converged in the same way at its own lattice constant (-1.5%), with a cutoff of 510 eV. RPBE's points didn't give its barriers, so it had a search of its own, from those paths.", "search": "The learned potential PET-OMat-S v1.0.0, corrected to this case's 36 RPBE points, proposed the structures. From 18 unlike places it found 5 sites and traced 7 paths between sites, and 3 exchanges with one surface atom, of which DFT followed the lowest if it came within about 0.6 eV of the hops. Every energy here is DFT's, but which sites a saddle joins, and the stability of each point in other directions, rest on that corrected potential.", "left_out": "The energies have no zero-point or thermal part, and no spin–orbit coupling. The cell is neutral, and the surface has no defects but those named."}, "known_errors": ["Against 5 measured barriers along steps, r²SCAN+rVV10's median error is 35% (0.27 eV), and against 10 measured Ehrlich–Schwoebel barriers it is 0.15 eV (120% of their mean size), with 0.68 eV the worst. PBEsol's are 39% and 136%, and RPBE's 30% and 98%. Always guessing the median measured value would err by 18% and 0.05 eV (44%), so both miss our marks. It was noticed afterwards that one measured descent probably counts from a trap at the step's brink. Counted so, r²SCAN+rVV10's median error falls to 0.10 eV (85%), which still misses. Real steps have kinks, at which descent can be easier. On flat faces, mostly of metals, r²SCAN+rVV10's barriers have a median error of 26% against 87 measurements, which misses our mark of 20%.", "Against 26 measured adsorption energies of metal atoms, nearly all on metals, r²SCAN+rVV10's median error is 26% (0.53 eV; always guessing the measured median gives 15%), and it binds too strongly in 21. That misses our mark of 10%.", "A harder search from other starts, begun on another potential, was made for 7 random cases of this sort (1 slower one had not ended, and may do worse). It changed none of 27 barriers by over 0.03 eV, and 1 more had a value in only one of the searches. Rearranged structures are only met by chance, and it met one over 0.1 eV below the usual search's lowest in none of those cases.", "In 4 random cases at steps, one more layer with a finer k-mesh and more vacuum changed barriers by a mean of 0.02 eV (4% of their mean size) and at most 0.05 eV, and adsorption energies by a mean of 0.01 eV (1% or less of their mean size) and at most 0.01 eV. It changed one case's Ehrlich–Schwoebel barriers by more, from +0.09 to -0.06 eV by a hop, and from -0.07 to -0.16 by exchange. Wider terraces weren't tried. "], "meanings": "An adsorption energy is from the clean slab and the free atom, and is negative where the atom binds. The terrace's hop runs along the step, between the first and second rows behind the edge's own. A barrier for descending counts from the lowest site at the brink, or from the terrace's if the brink has none. An Ehrlich–Schwoebel barrier is the descent's saddle less that of the terrace's hop. In an exchange the adatom takes the place of an atom of the edge, and pushes it out to the step's foot. Exchange on the terrace and along the foot isn't covered, though on some (100) faces it is the terrace's easier move.", "energies_eV": {"barrier for hopping on the terrace": {"RPBE": 0.348, "r²SCAN+rVV10": 0.403}, "barrier for hopping along the step's foot": {"RPBE": 0.161, "r²SCAN+rVV10": 0.185}, "barrier for descending by a hop": {"RPBE": 0.485, "r²SCAN+rVV10": 0.541}, "Ehrlich–Schwoebel barrier, by a hop": {"RPBE": 0.1, "r²SCAN+rVV10": 0.12}, "barrier for descending by exchange": {"RPBE": 0.975, "r²SCAN+rVV10": 0.793}, "Ehrlich–Schwoebel barrier, by exchange": {"RPBE": 0.59, "r²SCAN+rVV10": 0.372}, "energy at the step's foot, from the terrace": {"RPBE": -0.181, "r²SCAN+rVV10": -0.479}, "adsorption energy at the step's foot": {"RPBE": -3.04, "r²SCAN+rVV10": -4.195}}, "rates_per_second": {"about": "At 25, 100, 250 and 400 °C, for crossing one copy of that saddle from the site that its barrier counts from, by transition-state theory with no tunnelling or recrossing. Every method takes RPBE's prefactors, which treat the adatom alone, on a held slab, as a quantum harmonic oscillator. The prefactors haven't been checked against measurements, and an error of 0.1 eV in a barrier changes a rate 49-fold at 25 °C and 5.6-fold at 400 °C.", "hopping on the terrace": {"prefactor": "1.4e12, 1.4e12, 1.4e12, 1.4e12 (from vibrations of 1.5, 1.5 and 2.9 THz at the site, and 1.6 and 3.1 THz across the saddle)", "RPBE": "1.8e6, 2.7e7, 6.1e8, 3.4e9", "r²SCAN+rVV10": "2.1e5, 5.0e6, 1.8e8, 1.3e9"}, "hopping along the step's foot": {"prefactor": "1.6e12, 1.6e12, 1.6e12, 1.6e12 (from vibrations of 1.5, 2.2 and 2.8 THz at the site, and 1.9 and 3.0 THz across the saddle)", "note": "The barrier is under 3 kT from 400 °C in RPBE. The motion is then no longer by separate hops, and the rate is only a scale.", "RPBE": "3.1e9, 1.1e10, 4.6e10, 1.0e11", "r²SCAN+rVV10": "1.2e9, 5.2e9, 2.7e10, 6.7e10"}, "descending by a hop": {"prefactor": "1.4e12, 1.4e12, 1.4e12, 1.4e12 (from vibrations of 1.5, 1.5 and 3.0 THz at the site, and 1.6 and 3.2 THz across the saddle)", "RPBE": "8.6e3, 3.8e5, 2.9e7, 3.2e8", "r²SCAN+rVV10": "9.7e2, 6.7e4, 8.3e6, 1.2e8"}, "descending by exchange": {"prefactor": "1.4e12, 1.4e12, 1.4e12, 1.4e12 (assumed to be that for hopping on the terrace, so these rates may be tenfold off or more)", "RPBE": "4.6e-5, 9.3e-2, 5.6e2, 6.9e4", "r²SCAN+rVV10": "5.4e-2, 2.7e1, 3.2e4, 1.6e6"}}, "sites_and_saddles_in_RPBE": {"terrace site": {"nearest_neighbours_A": "2 Co at 2.65, 2 Co at 2.66", "distance_beyond_the_edge's_row_A": -3.7, "height_over_the_edge's_row_A": 2.04, "most_displaced_atom_of_the_slab": "Co, by 0.03 Å", "adatom's_Bader_charge_e": -0.42, "adatom's_Hirshfeld_moment_muB_along_the_top_layer's": 0.13, "change_in_the_work_function_eV": 0.01, "atoms_around_the_adatom_A": "Au 0.00 0.00 0.00; Co -1.26 1.53 -1.75; Co 1.27 1.53 -1.75; Co -1.26 -0.98 -2.13; Co 1.26 -0.98 -2.13; Co 0.00 0.54 -3.68"}, "saddle on the terrace": {"energy_over_the_terrace_site_eV": 0.348, "nearest_neighbours_A": "2 Co at 2.53", "distance_beyond_the_edge's_row_A": -3.72, "height_over_the_edge's_row_A": 2.22, "most_displaced_atom_of_the_slab": "Co, by 0.03 Å", "adatom's_Bader_charge_e": -0.39, "adatom's_Hirshfeld_moment_muB_along_the_top_layer's": 0.12, "change_in_the_work_function_eV": 0.03, "adatom's_rough_share_of_the_motion_along_the_path": 0.98, "atoms_around_the_adatom_A": "Au 0.00 0.00 0.00; Co 0.00 1.60 -1.96; Co 0.00 -0.93 -2.35; Co 2.51 -0.92 -2.32; Co -2.51 -0.91 -2.32; Co -2.51 1.57 -1.94; Co 2.51 1.56 -1.94; Co -1.26 0.59 -3.86; Co 1.26 0.59 -3.86"}, "site at the brink": {"energy_over_the_terrace_site_eV": -0.037, "nearest_neighbours_A": "2 Co at 2.65, 1 Co at 2.66, 1 Co at 2.67", "distance_beyond_the_edge's_row_A": -1.18, "height_over_the_edge's_row_A": 2.02, "most_displaced_atom_of_the_slab": "Co, by 0.03 Å", "adatom's_Bader_charge_e": -0.43, "adatom's_Hirshfeld_moment_muB_along_the_top_layer's": 0.13, "change_in_the_work_function_eV": 0.03, "atoms_around_the_adatom_A": "Au 0.00 0.00 0.00; Co -1.26 1.48 -1.80; Co 1.27 1.48 -1.79; Co -1.26 -0.98 -2.13; Co 1.27 -0.98 -2.13; Co 0.01 0.53 -3.65"}, "saddle of the descent by a hop": {"energy_over_the_terrace_site_eV": 0.448, "nearest_neighbours_A": "2 Co at 2.52", "distance_beyond_the_edge's_row_A": 1.09, "height_over_the_edge's_row_A": 1.93, "most_displaced_atom_of_the_slab": "Co, by 0.04 Å", "adatom's_Bader_charge_e": -0.39, "adatom's_Hirshfeld_moment_muB_along_the_top_layer's": 0.13, "change_in_the_work_function_eV": 0.13, "adatom's_rough_share_of_the_motion_along_the_path": 0.98, "atoms_around_the_adatom_A": "Au 0.00 0.00 0.00; Co 1.27 -0.77 -2.04; Co -1.27 -0.77 -2.04; Co 0.00 0.78 -3.49; Co -1.26 -3.23 -2.43; Co 1.26 -3.23 -2.43; Co 0.00 -1.72 -3.90"}, "saddle of the descent by exchange": {"energy_over_the_terrace_site_eV": 0.938, "nearest_neighbours_A": "1 Co at 2.54, 1 Co at 2.59, 1 Co at 2.61, 1 Co at 3.00", "distance_beyond_the_edge's_row_A": -0.66, "height_over_the_edge's_row_A": 1.6, "most_displaced_atom_of_the_slab": "Co, by 1.38 Å, with its neighbours 2 Co at 2.27, 1 Au at 2.59 Å", "adatom's_Bader_charge_e": -0.48, "adatom's_Hirshfeld_moment_muB_along_the_top_layer's": 0.09, "change_in_the_work_function_eV": 0.04, "adatom's_rough_share_of_the_motion_along_the_path": 0.38, "atoms_around_the_adatom_A": "Au 0.00 0.00 0.00; Co -0.63 -1.65 -1.83; Co -0.57 2.24 -1.15; Co 1.94 0.96 -1.45; Co 1.89 -1.51 -1.78; Co 0.67 -0.04 -3.30; Co -2.95 0.92 -1.46; Co -1.82 -0.05 -3.32; Co -3.12 -1.55 -1.82; Co 0.73 2.45 -3.00"}, "site at the step's foot": {"energy_over_the_terrace_site_eV": -0.181, "nearest_neighbours_A": "1 Co at 2.65, 2 Co at 2.67, 2 Co at 2.68", "distance_beyond_the_edge's_row_A": 2.6, "height_over_the_edge's_row_A": 0.3, "most_displaced_atom_of_the_slab": "Co, by 0.05 Å", "adatom's_Bader_charge_e": -0.44, "adatom's_Hirshfeld_moment_muB_along_the_top_layer's": 0.08, "change_in_the_work_function_eV": 0.04, "atoms_around_the_adatom_A": "Au 0.00 0.00 0.00; Co 0.00 -2.56 -0.67; Co -1.28 -0.98 -2.12; Co 1.28 -0.98 -2.13; Co 1.27 1.52 -1.80; Co -1.27 1.52 -1.80; Co -2.52 -2.53 -0.68; Co 2.52 -2.53 -0.68; Co 0.00 0.54 -3.71"}, "saddle along the step's foot": {"energy_over_the_terrace_site_eV": -0.02, "nearest_neighbours_A": "1 Co at 2.55, 1 Co at 2.63, 1 Co at 2.68, 1 Co at 2.85", "distance_beyond_the_edge's_row_A": 2.38, "height_over_the_edge's_row_A": 0.53, "most_displaced_atom_of_the_slab": "Co, by 0.10 Å", "adatom's_Bader_charge_e": -0.42, "adatom's_Hirshfeld_moment_muB_along_the_top_layer's": 0.1, "change_in_the_work_function_eV": 0.03, "adatom's_rough_share_of_the_motion_along_the_path": 0.96, "atoms_around_the_adatom_A": "Au 0.00 0.00 0.00; Co -0.37 -0.74 -2.42; Co 0.93 -2.30 -0.87; Co -0.37 1.75 -2.00; Co -1.59 -2.20 -0.86; Co 2.16 -0.71 -2.30; Co 2.14 1.75 -1.99; Co -2.88 -0.71 -2.33; Co -2.88 1.76 -2.01; Co 0.91 0.79 -3.91"}}, "clean_surface": {"work_function_eV": {"RPBE": 4.29, "r²SCAN+rVV10": 4.43}, "largest_Hirshfeld_moment_of_an_atom_muB": {"RPBE": 1.94, "r²SCAN+rVV10": 1.98}}, "free_atom": {"moment_muB": {"RPBE": 1.0, "r²SCAN+rVV10": 1.0}}, "run_times": ["r²SCAN+rVV10 relaxation of a bulk metal in the DFT code (1 atoms): 13 s on 8 vCPUs (AMD EPYC).", "r²SCAN+rVV10 relaxation of a clean slab (80 atoms): 1,008 s on 16 vCPUs (AMD EPYC).", "RPBE relaxation of a bulk metal in the DFT code (1 atoms): 6 s on 8 vCPUs (AMD EPYC).", "RPBE relaxation of a clean slab, 2 runs (80 atoms): 89 to 420 s each on 16 vCPUs (AMD EPYC, Intel Xeon).", "search for sites and paths on the learned potential PET-OMat-S v1.0.0 (81 atoms): 177 s on 8 vCPUs (AMD EPYC).", "RPBE single points that steer the search in the DFT code, 7 runs (81 atoms): 12 to 17 s each on one H100.", "search for sites and paths on the learned potential PET-OMat-S v1.0.0, corrected to the DFT points so far, 7 runs (81 atoms): 199 to 468 s each on 8 vCPUs (AMD EPYC, Intel Xeon).", "RPBE points that settle a minimum, and its search for lower states, in the DFT code, 4 runs (81 atoms): 29 to 37 s each on one H100.", "RPBE points that settle a saddle, and its search for lower states, in the DFT code, 5 runs (81 atoms): 34 to 42 s each on one H100.", "RPBE single point of a clean slab, with the search for lower states, in the DFT code (80 atoms): 527 s on 16 vCPUs (Intel Xeon).", "RPBE states of a free atom in the DFT code (1 atoms): 9 s on 8 vCPUs (AMD EPYC).", "RPBE single points for the adatom's vibrations in the DFT code, 6 runs (81 atoms): 28 to 30 s each on one H100.", "r²SCAN+rVV10 single point of a clean slab, with the search for lower states, in the DFT code (80 atoms): 1,203 s on 16 vCPUs (AMD EPYC 9755).", "r²SCAN+rVV10 states of a free atom in the DFT code (1 atoms): 33 s on 8 vCPUs (AMD EPYC).", "r²SCAN+rVV10 points that settle a minimum, and its search for lower states, in the DFT code, 4 runs (81 atoms): 44 to 100 s each on one H100.", "r²SCAN+rVV10 points that settle a saddle, and its search for lower states, in the DFT code, 5 runs (81 atoms): 54 to 118 s each on one H100.", "r²SCAN+rVV10 single points that steer the search in the DFT code (81 atoms): 15 s on one H100."]}